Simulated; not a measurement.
{"formula": "CaYAgTe3", "space_group": "C2/m", "property": "effective masses", "method": {"name": "r²SCAN+rVV10 without spin–orbit coupling or phonons, as the bare bands' conductivity masses, averaged over each edge's carriers at 300 K", "program": "The DFT code and BoltzTraP2 26.3.1", "known_error": "In our tests against HSE06 with spin–orbit coupling, r²SCAN's mean masses were 8% off for the electrons of 12 semiconductors and 13% off for the holes of nine, which were mostly too light."}, "notes": ["A carrier's mass is the harmonic mean over directions.", "The distance to the next band is the least at one k-point, among the states within 0.1 eV of the edge.", "Spin–orbit coupling on its heavy atoms can change the masses markedly.", "Coordinates of k are in the reciprocal axes of the conventional cell.", "The remaining notes are on the crystal's structure and ground state.", "r²SCAN+rVV10 puts Cu's and Ag's filled d levels too high, so such a compound's gap is typically 0.6 to 1.1 eV too narrow, and can close.", "With spin–orbit coupling a gap in r²SCAN+rVV10 is usually too narrow, so it needn't be nearer the real one than the gap without."], "values": {"electron_mass_mₑ": 0.36, "electron_masses_by_direction_mₑ": {"along c": 0.25, "along b": 0.3, "normal to the bc plane": 1.1}, "electron_density_of_states_mass_mₑ": 0.42, "effective_density_of_conduction_states_at_300_K_per_cm3": 6.8e+18, "conduction_bottom_at": "zone-boundary point k = (1, 0, 0)", "distance_to_the_next_conduction_band_eV": 0.53, "hole_mass_mₑ": 0.37, "hole_masses_by_direction_mₑ": {"along b": 0.15, "at 3° from c": 0.87, "at 3° from the normal to the bc plane": 2.3}, "hole_density_of_states_mass_mₑ": 0.59, "effective_density_of_valence_states_at_300_K_per_cm3": 1.1e+19, "valence_top_at": "Γ", "distance_to_the_next_valence_band_eV": 0.21}, "structure": {"cell": {"a": 19.569, "b": 4.284, "c": 8.782, "beta": 102.45}, "sites": [["Ag", "4i", 0.0414, 0, 0.713], ["Ca", "4i", 0.3761, 0, 0.9317], ["Y", "4i", 0.3367, 0, 0.4111], ["Te", "2a", 0, 0, 0], ["Te", "2d", 0, 0.5, 0.5], ["Te", "4i", 0.1735, 0, 0.3463], ["Te", "4i", 0.1845, 0, 0.8455]], "relaxed_in": "r²SCAN+rVV10", "starting_structure": "a calculated one from the Open Quantum Materials Database"}, "ground_state": {"method": "r²SCAN+rVV10", "program": "dft", "energy_above_hull_meV_per_atom": 44, "magnetic_order": "none"}, "run_times": {"this_property": ["r²SCAN+rVV10 single point with band energies, 6 runs (12 atoms, 80 k-points): from 12 s (bands at 50 k-points) to 42 s (bands at 257 k-points) on 16 vCPUs (Intel Xeon), summing to 3.0 min.", "BoltzTraP2, band interpolation and Boltzmann transport (12 atoms, 4 bands, 656 irreducible k-points): 21 s on 4 vCPUs (AMD EPYC).", "Together these used 49 vCPU-minutes."]}}